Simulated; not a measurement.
{"formula": "C8H8DyNO9", "space_group": "P-1", "property": "band gap under pressure", "method": {"name": "r²SCAN+rVV10, from cells of slightly less and more volume with the shape and atoms relaxed, at 0 K", "program": "our DFT code", "known_error": "In our tests of r²SCAN on nine mostly stiff crystals without moments, the gap's dE/d ln V was on average 1.0 eV from the measured one and its dE/dP 7 meV per GPa, though a soft crystal's error per GPa can be many times that; none of those tests used our PAW files with 4f in the core."}, "notes": ["Its molecules, chains or layers are only weakly bound to one another, so the modulus, and any slope per GPa, is rough.", "With 4f held in the core, the band edges are those of the other electrons, and the real crystal may have a 4f level between them.", "The remaining notes are on the crystal's structure and ground state.", "Dy is calculated as trivalent, with its 4f electrons held in the core, so their moment and levels are left out. Its PAW file is pslibrary's, regenerated with an added f projector that was set by agreement with VASP.", "The gap in r²SCAN+rVV10 is usually too narrow, but the 4f levels that are left out, above all Pr's and Tb's, can really lie inside a wide gap, and make the real one narrower still."], "values": {"gap_slope_with_pressure_meV_per_GPa": -44.3, "gap_slope_with_log_volume_eV": 1.37, "least_direct_gap_slope_with_log_volume_eV": 1.29, "hydrostatic_bulk_modulus_GPa": 30.8}, "structure": {"cell": {"a": 6.383, "b": 9.521, "c": 9.585, "alpha": 72.32, "beta": 78.04, "gamma": 80.44}, "sites": [["N", "2i", 0.2311, 0.0539, 0.4556], ["H", "2i", 0.058, 0.3545, 0.7105], ["H", "2i", 0.0186, 0.4046, 0.3397], ["H", "2i", 0.0342, 0.248, 0.8666], ["H", "2i", 0.1008, 0.3344, 0.0998], ["H", "2i", 0.1163, 0.2111, 0.5677], ["H", "2i", 0.2654, 0.9817, 0.555], ["H", "2i", 0.2747, 1.0053, 0.8047], ["H", "2i", 0.298, 0.8402, 0.8175], ["Dy", "2i", 0.4111, 0.7116, 0.2004], ["C", "2i", 0.091, 0.2955, 0.3342], ["C", "2i", 0.1374, 0.2549, 0.2023], ["C", "2i", 0.143, 0.1912, 0.4599], ["C", "2i", 0.2258, 0.1132, 0.1977], ["C", "2i", 0.272, 0.0046, 0.331], ["C", "2i", 0.2668, 0.0742, 0.0562], ["C", "2i", 0.382, 0.4828, 0.5178], ["C", "2i", 0.4462, 0.5597, 0.9394], ["O", "2i", 0.0514, 0.6944, 0.2095], ["O", "2i", 0.262, 0.5535, 0.4265], ["O", "2i", 0.2642, 0.9376, 0.7495], ["O", "2i", 0.2787, 0.1806, 0.9355], ["O", "2i", 0.2863, 0.9416, 0.055], ["O", "2i", 0.3292, 0.3853, 0.6373], ["O", "2i", 0.3476, 0.871, 0.3451], ["O", "2i", 0.3806, 0.6825, 0.9659], ["O", "2i", 0.4333, 0.5249, 0.8261]], "relaxed_in": "r²SCAN+rVV10", "starting_structure": "a measured one from the Crystallography Open Database"}, "ground_state": {"method": "r²SCAN+rVV10", "program": "our DFT code", "energy_above_hull_meV_per_atom": 113, "band_gap_eV": 3.03, "magnetic_order_without_4f_moments": "none"}, "notes_on_the_results": {"notes": ["With 2% less and more volume (steps of 0.02 in ln V), and the shape and atoms relaxed, the pressure changes by +0.64 and −0.59 GPa, which is a bulk modulus of 30.8 GPa. Each 1% of volume changes a by 0.62%, b by 0.22% and c by 0.26%, and the angles too.", "The r²SCAN+rVV10 gap changes by −26 meV when squeezed and by +28 meV when stretched, so dE/d ln V is 1.37 eV and dE/dP is −44.3 meV per GPa.", "The least direct gap changes by −25 meV when squeezed and by +27 meV when stretched, so its dE/d ln V is 1.29 eV and its dE/dP is −41.8 meV per GPa."]}, "run_times": {"this_property": ["Our DFT code, r²SCAN+rVV10 relaxation in a fixed cell, 11 runs (54 atoms, 72 k-points): from 30 s (1 step) to 1.8 min (10 steps) on 16 vCPUs, summing to 14 min.", "Our DFT code, r²SCAN+rVV10 single point with band energies, 3 runs (54 atoms, bands at 81 k-points): from 18 s (18 k-points) to 30 s (24 k-points) on 16 vCPUs (AMD EPYC), summing to 76 s.", "Together these used 4.0 vCPU-hours."]}}